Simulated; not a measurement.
{"formula": "Mn3Ni9Ga3Al", "space_group": "Pm-3m", "property": "magnetic moments under pressure", "method": {"name": "r²SCAN, from cells of slightly less and more volume with the shape and atoms relaxed, at 0 K", "program": "dft", "known_error": "In our tests of r²SCAN on three strongly magnetic metals, the net moment's fall with pressure was within 12% of the measured one in two of them, but three times too small in YFe₂, and in 29 crystals whose d ln m/d ln V was 1 or more, another meta-GGA found no magnetic order in half, and typically differed by a factor of two in the rest."}, "notes": ["The remaining notes are on the crystal's structure and ground state.", "r²SCAN can give a metal moments that are too large, or that the real one lacks, and can choose the wrong order."], "caution": "Some of these results are doubtful; see the notes after them.", "structure": {"cell": {"a": 5.733}, "sites": [["Mn", "3c", 0, 0.5, 0.5], ["Ni", "1a", 0, 0, 0], ["Ni", "8g", 0.2465, 0.2465, 0.2465], ["Ga", "3d", 0.5, 0, 0], ["Al", "1b", 0.5, 0.5, 0.5]], "relaxed_in": "r²SCAN", "starting_structure": "a calculated one, made by putting other elements into a structure from the Materials Project or the Crystallography Open Database and relaxing it with the learned potential PET-OMat"}, "values": {"log_moment_slope_with_log_volume": 0.86, "hydrostatic_bulk_modulus_GPa": 170}, "ground_state": {"method": "r²SCAN", "program": "dft", "energy_above_hull_meV_per_atom": 30, "magnetic_order": "ferromagnetic"}, "notes_on_the_results": {"notes": ["With 2% less and more volume (steps of 0.02 in ln V), and the shape and atoms relaxed, in the same magnetic order, the pressure changes by +3.58 and −3.24 GPa, which is a bulk modulus of 170 GPa.", "The integral of the spin density's size, which is 1.05 μB per atom, changes by −1.66% when squeezed and by +1.79% when stretched, so d ln m/d ln V is 0.86. The net moment changes by −0.254 and +0.287 μB per formula unit.", "In this method a strain lowers the structure's energy, so it is mechanically unstable, and these results are for it with its symmetry kept."]}, "run_times": {"this_property": ["r²SCAN relaxation in a fixed cell, 3 runs (16 atoms, 500 k-points, spin-polarised, 3 steps): 22 to 32 s each on 16 vCPUs (Intel Xeon), summing to 83 s."]}}